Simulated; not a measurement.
{"formula": "VNi3Pt12", "space_group": "P4/mmm", "property": "relaxed structure and formation energy", "method": {"name": "r²SCAN", "program": "our DFT code", "known_error": "On magnetic metals in our tests, it missed measured formation enthalpies by 0.08 eV per atom and volumes by 2% on average. Its competing phases and elements may have used any of our builds. Put on one zero, their energies agreed within 0.13 meV per atom in nine of ten, but about one magnetic run in fifty ended in another state."}, "notes": ["A learned potential took the relaxation's first steps, and DFT finished it. No distortion of lower symmetry was looked for, except any that an order of spins or orbitals brings, so the crystal may be unstable against one.", "The values with spin–orbit coupling rest on a further run, with no atom moved and the spins started along c. All the others leave it out. In our tests on six compounds, our DFT code and VASP differed by 0.01 eV per atom on average in the coupling's effect on the formation energy.", "The hull is built from a list of measured and predicted phases of these elements, in the same method. Most of those were relaxed by a learned potential and then loosely by DFT, which in a few left the potential's cell as it was.", "In our tests the cohesive energies of 22 transition metals missed by 0.4 eV per atom on average, and a compound carries its elements' errors in proportion.", "The states at the Fermi level are averaged over about 0.1 eV.", "A label such as Ni1 counts that element's sites, in the structure's order.", "The formation energy is relative to bcc V, ferromagnetic fcc Ni and fcc Pt.", "Our list of phases has no other structure of this formula, so none was compared.", "r²SCAN can give a metal moments that are too large, or that the real one lacks, and can choose the wrong order."], "values": {"formation_energy_eV_per_atom": -0.207, "energy_above_hull_meV_per_atom": 15, "cohesive_energy_eV_per_atom": 5.63, "band_gap_eV": 0.0, "states_at_fermi_level_per_eV_per_atom": 1.16, "unenhanced_sommerfeld_coefficient_mJ_per_K2_per_mol_of_atoms": 2.73, "density_g_per_cm3": 18.53, "volume_Å3_per_atom": 14.39, "magnetic_order": "antiferromagnetic", "kind_of_order_is_decided_in_this_method": true, "net_moment_μB_per_formula_unit": 0.0, "formation_energy_with_spin_orbit_eV_per_atom": -0.197, "band_gap_with_spin_orbit_eV": 0.0, "states_at_fermi_level_with_spin_orbit_per_eV_per_atom": 1.21, "dimensions_of_bonding": 3, "is_polar": false, "nearest_neighbours_Å": {"Ni–Pt": 2.71, "Pt–Pt": 2.72, "V–Pt": 2.73}, "neighbours": {"V": "12 Pt at 2.73 Å [cuboctahedron]", "Ni1 and Ni2": "12 Pt at 2.71 to 2.75 Å [cuboctahedron]", "Pt1": "8 Pt at 2.73 Å and 4 V at 2.73 Å [cuboctahedron]", "Pt2, Pt3 and Pt5": "8 Pt at 2.72 to 2.74 Å and 4 Ni at 2.71 to 2.73 Å [cuboctahedron]", "Pt4": "2 V at 2.73 Å, 8 Pt (6 at 2.73 and 2 at 2.74 Å) and 2 Ni at 2.75 Å [cuboctahedron]"}, "shortest_distances_of_other_pairs_Å": {"Ni–Ni": 3.82, "V–V": 3.86, "V–Ni": 3.89}, "lowest_mixture_of_other_formulas": [{"formula": "NiPt2", "space_group": "I4/mmm", "share_of_atoms": 0.562, "formation_energy_eV_per_atom": -0.125, "structure_is_from": "Alexandria"}, {"formula": "VPt5", "space_group": "Cmmm", "share_of_atoms": 0.25, "formation_energy_eV_per_atom": -0.39, "structure_is_from": "Alexandria"}, {"formula": "VPt8", "space_group": "I4/mmm", "share_of_atoms": 0.188, "formation_energy_eV_per_atom": -0.294, "structure_is_from": "the Materials Project"}], "energy_above_that_mixture_meV_per_atom": 15}, "structure": {"cell": {"a": 3.864, "c": 15.42}, "sites": [["V", "1a", 0, 0, 0], ["Ni", "1b", 0, 0, 0.5], ["Ni", "2g", 0, 0, 0.2523], ["Pt", "1c", 0.5, 0.5, 0], ["Pt", "1d", 0.5, 0.5, 0.5], ["Pt", "2h", 0.5, 0.5, 0.2507], ["Pt", "4i", 0, 0.5, 0.125], ["Pt", "4i", 0, 0.5, 0.3758]], "relaxed_in": "r²SCAN", "before_relaxation": {"source": "a calculated one from the Alexandria database", "space_group": "P4/mmm", "cell": {"a": 3.893, "c": 15.553}, "sites": [["V", "1a", 0, 0, 0], ["Ni", "1b", 0, 0, 0.5], ["Ni", "2g", 0, 0, 0.2529], ["Pt", "1c", 0.5, 0.5, 0], ["Pt", "1d", 0.5, 0.5, 0.5], ["Pt", "2h", 0.5, 0.5, 0.2501], ["Pt", "4i", 0, 0.5, 0.1238], ["Pt", "4i", 0, 0.5, 0.3755]]}}, "run_times": {"relaxation_and_ground_state": ["The learned potential PET-OMat, first guess at the structure, which DFT may not use (16 atoms): 12 s on 4 vCPUs (AMD EPYC).", "Our DFT code, r²SCAN single point, 2 runs (16 atoms): 32 s (243 k-points, light settings) and 50 s (36 k-points, spin-polarised) on 4 vCPUs (Intel Xeon).", "Our DFT code, r²SCAN single point, 12 runs (spin-polarised): from 9 s (16 atoms, 243 k-points, light settings) to 2.9 min (32 atoms, 324 k-points) on 16 vCPUs, summing to 9.8 min.", "Our DFT code, r²SCAN relaxation (16 atoms, 196 k-points, spin-polarised, 5 steps): 3.5 min on 16 vCPUs (Intel Xeon).", "Our DFT code, r²SCAN single point, 4 runs (spin-polarised, light settings): from 36 s (16 atoms, 243 k-points) to 98 s (32 atoms, 128 k-points) on 16 vCPUs, summing to 4.0 min.", "Our DFT code, r²SCAN single point (16 atoms, 200 k-points, spin-polarised, light settings): 4.0 min on 4 vCPUs (Intel Xeon).", "Our DFT code, r²SCAN relaxation (32 atoms, 100 k-points, spin-polarised, 4 steps): 55 s on 16 vCPUs (Intel Xeon).", "Our DFT code, r²SCAN single point with band energies (32 atoms, 324 k-points, bands at 69 k-points, spin-polarised): 2.9 min on 16 vCPUs (Intel Xeon).", "Our DFT code, r²SCAN single point with density of states (32 atoms, 50 k-points, 400-point k-mesh for the density of states, spin-polarised): 43 s on 16 vCPUs (AMD EPYC).", "Our DFT code, r²SCAN+SOC single point with density of states (32 atoms, 50 k-points, 400-point k-mesh for the density of states): 2.6 min on 16 vCPUs (AMD EPYC).", "Together these used 6.9 vCPU-hours."]}}